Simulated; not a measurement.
{"formula": "Ga7Sn", "space_group": "Fm-3m", "property": "plasma frequency and Fermi velocity", "method": {"name": "r²SCAN", "program": "The DFT code and BoltzTraP2 26.3.1", "known_error": "In our tests on 28 metals, its plasma frequencies missed the measured ones by 13% in the median and were mostly too high, most of all in the magnets Fe and FeSn, at 1.7 and 2.6 times the measured."}, "notes": ["BoltzTraP2 interpolated the bands from 2024 irreducible k-points. The sums over the Fermi surface are at 300 K, without spin–orbit coupling. The plasma frequency is Drude's, unscreened. All electrons are taken to have one mean free path λ, which isn't calculated. Correlations that make electrons heavier are left out.", "The remaining notes are on the crystal's structure and ground state.", "r²SCAN puts grey tin, the reference for Sn, about 0.1 eV per atom too far below white tin, the metal (against the real difference in Mehl et al., arXiv:2010.07168). So a metal's formation energy can be about 0.1 eV too high for each Sn atom, as our fit to measured intermetallics also finds, with a wide scatter. That changes its energy above the hull only where elemental Sn is a competing phase."], "values": {"plasma_frequency_eV": 10.9, "rms_fermi_velocity_1e5_m_per_s": 14.6, "resistivity_times_mean_free_path_1e-16_ohm_m2": 6.47}, "structure": {"cell": {"a": 8.52}, "sites": [["Ga", "4a", 0, 0, 0], ["Ga", "24d", 0, 0.25, 0.25], ["Sn", "4b", 0.5, 0.5, 0.5]], "relaxed_in": "r²SCAN", "starting_structure": "a calculated one from the Alexandria database"}, "ground_state": {"method": "r²SCAN", "program": "dft", "energy_above_hull_meV_per_atom": 188, "magnetic_order": "none"}, "notes_on_the_results": {"notes": ["On their own k-mesh, these sums have 0.41 states per eV and atom at the Fermi level."]}, "run_times": {"this_property": ["r²SCAN single point with band energies, 3 runs (8 atoms, 7×7×7 k-mesh): from 9 s (bands at 29 k-points) to 15 s (bands at 120 k-points) on 4 vCPUs (AMD EPYC), summing to 36 s.", "r²SCAN single point with band energies, 8 runs (8 atoms, 7×7×7 k-mesh): from 10 s (bands at 328 k-points) to 25 s (bands at 2,024 k-points) on 16 vCPUs (AMD EPYC), summing to 1.9 min.", "BoltzTraP2, band interpolation and Boltzmann transport, 6 runs (8 atoms): from 13 s (6 bands, 56 irreducible k-points) to 71 s (8 bands, 2,024 irreducible k-points) on 4 vCPUs (AMD EPYC), summing to 2.5 min.", "Together these used 42 vCPU-minutes."]}}